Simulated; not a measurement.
{"formula": "WMn3Pt12", "space_group": "P4/mmm", "property": "orbital make-up of the electronic states", "method": {"name": "r²SCAN, with Löwdin's projections of the states", "program": "our DFT code", "known_error": "In our tests on 61 crystals, our DFT code and VASP agreed within 0.05 eV on a centre and 1 point on a share nine times in ten, but another choice of orbitals often changes a share by 10 to 60% of itself, and typically moves a centre by 0.1 eV, or by 0.3 for an early metal's d and 0.7 for a metal's p."}, "notes": ["Our DFT code projects the states on free atoms' orbitals, made orthogonal by Löwdin's method, and our own script averages over energy, so counts and shares are approximate.", "A shell's centre is the mean energy of the middle 80% of its filled states, over all its element's atoms, and its marks are the means around their 10% and 90% points. Its count includes its share of the bonds, so a formally empty shell has one too.", "Energies are from the Fermi level, and states are counted down to −12 eV, or −17 for W 5d. A shell may have gaps between its marks, so its centre is a mean and needn't be a level. Weight in a distant band can pull a mark far out, and the centre too.", "Densities of states are of both spins, and are converged to about 5%, except beside narrow peaks and in dips. Those at the Fermi level are averaged over about 0.1 eV, so beside a steep edge they take in its tail.", "The rest of the states lies in shells that aren't named, such as most elements' outer s, or in no orbital, as between the atoms. Most metals' empty p shells aren't projected on, so their neighbours' counts and shares take in part of that weight.", "These states are calculated without spin–orbit coupling, which would split Pt 5d and W 5d.", "The remaining notes are on the crystal's structure and ground state.", "r²SCAN can give a metal moments that are too large, or that the real one lacks, and can choose the wrong order."], "caution": "The crystal's structure or ground state is in some doubt; see the notes after the results.", "structure": {"cell": {"a": 3.923, "c": 15.67}, "sites": [["W", "1a", 0, 0, 0], ["Mn", "1b", 0, 0, 0.5], ["Mn", "2g", 0, 0, 0.2548], ["Pt", "1c", 0.5, 0.5, 0], ["Pt", "1d", 0.5, 0.5, 0.5], ["Pt", "2h", 0.5, 0.5, 0.2493], ["Pt", "4i", 0, 0.5, 0.1224], ["Pt", "4i", 0, 0.5, 0.3756]], "relaxed_in": "r²SCAN", "starting_structure": "a calculated one from the Alexandria database"}, "values": {"filled_shells": {"W 5d": {"electrons_per_atom": 4.8, "centre_eV": -4.14, "lower_mark_eV": -7.1, "upper_mark_eV": -0.8}, "Mn 3d": {"electrons_per_atom": 5.5, "centre_eV": -2.94, "lower_mark_eV": -5.2, "upper_mark_eV": -1.0}, "Pt 5d": {"electrons_per_atom": 9.0, "centre_eV": -3.67, "lower_mark_eV": -6.2, "upper_mark_eV": -1.1}}, "states_at_the_fermi_level_per_eV_per_atom": 0.69, "mean_states_per_eV_per_atom_in_ranges_from_the_fermi_level": {"−1.5 to 0 eV": 0.92, "−0.3 to 0 eV": 0.69, "0 to 0.3 eV": 0.65, "0 to 1.5 eV": 0.53}, "shares_at_the_fermi_level_percent": {"Pt 5d": 75, "W 5d": 10, "Mn 3d": 5, "the rest": 10}, "states_at_the_fermi_level_per_eV_per_atom_of_its_element": {"W 5d": 1.09, "Mn 3d": 0.17, "Pt 5d": 0.69}}, "ground_state": {"method": "r²SCAN", "program": "our DFT code", "energy_above_hull_meV_per_atom": 7, "magnetic_order": "ferromagnetic", "kind_of_order_is_decided_in_this_method": false}, "notes_on_the_results": {"notes": ["Within 1.5 eV of the Fermi level the density of states, per eV and atom and averaged over about 0.1 eV, is highest (1.24) at −0.85 eV. Within 1.5 eV of the Fermi level it is lowest (0.33) at the upper end of that range.", "The remaining notes are on the crystal's structure and ground state.", "The magnetic order is undecided, since the lowest states are too close to rank with confidence."]}, "run_times": {"this_property": ["Our DFT code, r²SCAN single point with density of states (16 atoms, 243 k-points, 1,445-point k-mesh for the density of states, spin-polarised): 2.4 min on 16 vCPUs (Intel Xeon)."]}}